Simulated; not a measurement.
{"material": "amorphous Zn₄₇Sn₃₇W₁₆ oxide", "family": "amorphous oxide semiconductors", "design": {"base": "Zn", "second": "Sn", "second_percent": 37, "third": "W", "third_percent": 16, "fourth": null, "fourth_percent": 0}, "nominal_atomic_percent": {"O": 62.83, "Sn": 13.75, "W": 5.95, "Zn": 17.47}, "method": "One cell of this glass, which learned potentials quenched from the melt and DFT then relaxed. One cell's values scatter about the glass's. Springs kept the hot anions from pairing. So fast a quench leaves more disorder than a real glass has, and the composition may really crystallise or unmix. VASP then calculated the cells in r²SCAN+rVV10 at one k-point, without spin. A cell counts as relaxed if no force is over 0.15 eV/Å. A learned potential proposes how the ions follow a strain or a field, and directions in which it slides are pinned. That can leave one cell's modulus a fifth too high. The moduli are Voigt's averages, an upper bound. Neighbours are counted within 1.32 times the cation's usual distance to its three nearest anions, and their means are over the cations. The mean bond length averages each kind of bond's median. The formation energy is from the elements' crystals and molecules, whose runs had their own cutoff and k-meshes, with no correction. The electrons' responses are plain r²SCAN's. ε∞ is from our DFT code, by perturbation theory on a 3×3×3 mesh, with the cells as VASP had relaxed them. The ions' part of κ is VASP's, with Born charges from a finite field at one k-point. The spectrum is VASP's, of independent electrons on a 3×3×3 mesh, with the empty bands raised by HSE06's shift. Tauc's line is fitted where α is 30,000 to 200,000 per cm, and no gap is given where it ends well below the cells' lowest transitions. The index is at 633 nm, from our DFT code's ε∞, with that spectrum's dispersion.", "check_against_measurements": {"summary": "Against measurements on dense films and bulk glasses of oxides and oxynitrides, this method's mean error, and its root-mean-square error in a change, were: density 1% low and 5% (45 cases); Young's modulus 18% low and 21% (29 cases); index 1% high and 3% (34 cases); dielectric constant κ 3% low and 37% (76 cases); Tauc gap 13% low and 23% (31 cases, and 1 with no value). Over amorphous materials of all sorts, they were 1% high and 2% for 50 bond lengths, and 1% high and 13% for 53 coordination numbers. No formation energy or thermal conductivity was compared. Those cases had ε∞ from VASP's finite field at one k-point, so the index and κ with our DFT code's ε∞ haven't been compared with measurements.", "properties": {"density": {"bar": "met", "least_change_taken_as_resolved": "12%"}, "Young's modulus": {"bar": "missed, with an error in a change of 21% (23% among films), against a bar of 11% and 64% for predicting no change", "least_change_taken_as_resolved": "26%"}, "refractive index": {"bar": "missed, with an error in a change of 4.1% among films, against a bar of 3.5% and 19% for predicting no change", "least_change_taken_as_resolved": "7%"}, "dielectric constant κ": {"bar": "missed, with an error in a change of 37% (45% among films), against a bar of 15% and 90% for predicting no change", "least_change_taken_as_resolved": "57%"}, "mean bond length": {"bar": "missed, with an error in a change of 2.7% among films, against a bar of 2% and 22% for predicting no change", "least_change_taken_as_resolved": "4%"}, "mean coordination number": {"bar": "missed, with an error in a change of 13% (15% among films), against a bar of 10% and 69% for predicting no change", "least_change_taken_as_resolved": "17%"}}}, "atoms_in_the_cell": {"O": 64, "Sn": 14, "W": 6, "Zn": 18}, "density_g_per_cm3": 6.446, "youngs_modulus_gpa": 95.862, "mean_coordination": 5.105, "mean_bond_length_angstrom": 2.0, "formation_energy_ev_per_atom": -1.803, "static_dielectric_constant": 18.647, "refractive_index": 2.12, "tauc_gap_ev": 3.29, "bulk_modulus_gpa": 100.967, "shear_modulus_gpa": 35.722, "electronic_dielectric_constant": 4.279, "hse06_gap_between_levels_at_gamma_ev": 2.986, "failures": [], "structure_from_the_learned_potential": {"cubic_cell_side_angstrom": 10.918, "positions_angstrom": {"O": [[7.239, 5.553, 9.141], [2.421, 8.023, 0.058], [9.97, 4.465, 8.86], [5.081, 9.925, 10.091], [3.725, 0.204, 7.916], [9.876, 7.046, 10.028], [8.631, 9.446, 9.426], [6.266, 3.925, 0.083], [3.389, 2.076, 5.838], [2.564, 2.204, 3.095], [3.607, 10.881, 1.212], [4.314, 1.874, 10.229], [9.728, 5.373, 3.237], [8.743, 5.026, 0.518], [10.064, 1.347, 9.72], [2.699, 5.748, 6.377], [2.214, 10.802, 3.676], [9.46, 10.719, 6.894], [4.305, 5.976, 10.127], [1.278, 10.409, 6.158], [0.143, 9.117, 10.68], [5.907, 9.44, 6.6], [2.983, 8.225, 8.187], [2.578, 8.331, 5.169], [1.32, 2.398, 7.895], [5.245, 10.809, 3.897], [5.226, 6.699, 7.21], [7.268, 1.618, 9.0], [8.102, 9.164, 4.969], [0.293, 1.798, 4.83], [7.411, 6.55, 4.502], [8.134, 7.454, 7.16], [3.419, 5.971, 2.504], [1.39, 8.515, 2.682], [3.651, 3.767, 1.118], [2.145, 10.628, 10.055], [8.848, 2.971, 4.271], [4.612, 8.424, 1.928], [1.319, 6.122, 4.329], [8.585, 2.369, 1.311], [1.448, 6.063, 8.632], [10.654, 10.501, 3.759], [0.285, 2.871, 2.232], [9.011, 10.177, 1.041], [5.065, 7.587, 4.472], [0.721, 0.476, 1.504], [4.371, 4.763, 4.604], [7.045, 9.08, 2.49], [9.957, 5.452, 6.148], [9.625, 2.432, 7.291], [6.347, 0.956, 1.34], [8.258, 0.57, 3.703], [0.081, 7.971, 7.474], [5.181, 2.452, 3.04], [5.826, 6.022, 1.501], [0.75, 5.642, 1.157], [7.009, 4.201, 3.092], [4.265, 4.306, 8.129], [7.523, 4.429, 6.608], [7.296, 1.432, 5.977], [7.557, 7.46, 0.195], [0.83, 3.411, 10.33], [9.638, 7.962, 1.991], [10.744, 8.238, 4.893]], "Sn": [[7.278, 2.152, 2.908], [5.439, 10.192, 2.007], [3.364, 6.543, 4.485], [0.754, 6.377, 6.395], [8.448, 4.887, 4.737], [8.888, 9.62, 3.042], [4.968, 4.449, 2.694], [9.449, 8.782, 6.46], [9.275, 1.383, 5.512], [3.472, 6.29, 8.27], [0.188, 6.764, 2.73], [1.744, 9.692, 0.989], [3.896, 7.003, 0.849], [6.495, 7.659, 5.931]], "W": [[10.794, 2.796, 8.85], [0.962, 1.44, 3.172], [3.855, 0.189, 9.726], [1.296, 9.503, 4.629], [9.223, 8.526, 10.822], [7.19, 5.601, 0.019]], "Zn": [[0.242, 5.565, 10.151], [8.826, 5.67, 7.799], [4.433, 3.88, 10.123], [4.092, 1.312, 4.327], [4.039, 1.861, 1.448], [8.595, 0.304, 8.621], [7.082, 2.074, 10.792], [1.707, 3.956, 1.176], [9.854, 0.955, 0.704], [2.195, 1.057, 6.847], [4.236, 9.263, 7.329], [1.237, 8.199, 9.178], [9.589, 3.954, 1.963], [3.648, 3.849, 6.236], [6.598, 10.697, 5.295], [6.326, 7.363, 2.942], [6.018, 4.999, 7.608], [7.518, 2.662, 7.454]]}}, "structure_relaxed_by_dft": {"cubic_cell_side_angstrom": 10.855, "positions_angstrom": {"O": [[7.149, 5.533, 9.091], [2.316, 7.922, 0.084], [9.886, 4.45, 8.85], [5.148, 9.847, 10.189], [3.752, 0.082, 7.828], [9.853, 7.056, 9.967], [8.551, 9.397, 9.321], [6.223, 3.886, 0.11], [3.45, 2.019, 5.839], [2.583, 2.222, 3.102], [3.554, 10.819, 1.162], [4.218, 1.809, 10.089], [9.676, 5.362, 3.228], [8.69, 5.024, 0.497], [10.012, 1.325, 9.633], [2.735, 5.695, 6.34], [2.224, 10.762, 3.686], [9.458, 10.655, 6.858], [4.271, 5.936, 10.093], [1.273, 10.366, 6.154], [0.109, 9.169, 10.636], [5.761, 9.388, 6.505], [2.936, 8.161, 8.165], [2.652, 8.348, 5.235], [1.336, 2.478, 7.806], [5.217, 10.704, 3.793], [5.185, 6.663, 7.185], [7.18, 1.592, 8.936], [8.059, 9.123, 4.952], [0.327, 1.834, 4.849], [7.401, 6.539, 4.501], [8.079, 7.428, 7.159], [3.353, 5.895, 2.509], [1.42, 8.476, 2.71], [3.651, 3.718, 1.102], [2.16, 10.449, 9.918], [8.798, 2.949, 4.249], [4.487, 8.385, 1.954], [1.3, 6.13, 4.37], [8.554, 2.354, 1.293], [1.438, 5.847, 8.518], [10.619, 10.514, 3.737], [0.277, 2.886, 2.255], [8.908, 10.145, 1.024], [5.039, 7.514, 4.443], [0.744, 0.508, 1.488], [4.383, 4.74, 4.593], [7.005, 9.002, 2.439], [9.887, 5.422, 6.135], [9.562, 2.437, 7.253], [6.271, 0.989, 1.304], [8.213, 0.567, 3.666], [0.124, 7.917, 7.428], [5.178, 2.439, 3.072], [5.772, 6.009, 1.497], [0.747, 5.602, 1.17], [6.994, 4.208, 3.042], [4.243, 4.253, 8.098], [7.467, 4.4, 6.551], [7.267, 1.394, 5.949], [7.507, 7.44, 0.194], [0.838, 3.357, 10.303], [9.611, 7.95, 1.99], [10.66, 8.253, 4.822]], "Sn": [[7.24, 2.144, 2.882], [5.419, 10.101, 1.884], [3.337, 6.505, 4.479], [0.774, 6.228, 6.49], [8.402, 4.857, 4.709], [8.834, 9.57, 3.036], [4.944, 4.415, 2.686], [9.411, 8.72, 6.44], [9.245, 1.372, 5.484], [3.455, 6.241, 8.25], [0.199, 6.733, 2.741], [1.745, 9.648, 0.996], [3.823, 6.949, 0.87], [6.448, 7.628, 5.922]], "W": [[10.741, 2.804, 8.798], [0.971, 1.463, 3.175], [3.886, 0.093, 9.633], [1.29, 9.455, 4.618], [9.134, 8.517, 10.752], [7.113, 5.576, 0.035]], "Zn": [[0.266, 5.588, 10.105], [8.747, 5.642, 7.793], [4.408, 3.806, 10.046], [4.062, 1.242, 4.29], [4.058, 1.827, 1.436], [8.541, 0.319, 8.547], [7.098, 2.072, 10.721], [1.716, 3.916, 1.165], [9.835, 0.95, 0.677], [2.2, 1.072, 6.846], [3.948, 9.134, 6.903], [1.222, 8.385, 9.115], [9.536, 3.961, 1.929], [3.644, 3.806, 6.192], [6.523, 10.635, 5.237], [6.315, 7.304, 2.948], [5.969, 4.949, 7.55], [7.452, 2.648, 7.408]]}}, "run_times": ["r²SCAN response to a field in our DFT code, 4 runs (100 to 102 atoms): 29 to 33 s each on one H100."]}